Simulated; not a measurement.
{"formula": "VCo3", "space_group": "P6_3/mmc", "property": "relaxed structure and ground state", "method": {"name": "optB86b-vdW", "program": "VASP 6.6.1", "in_general": "The crystal is relaxed with density functional theory in VASP, a plane-wave PAW code, using optB86b-vdW, a nonlocal van der Waals functional, with spin. DFT starts from a learned potential's guess (PET-MAD or PET-OMat) where that lies near the starting structure, and from the starting structure too where the guess goes far. A few collinear magnetic orders are tried wherever a moment survives, and the relaxation keeps the starting symmetry unless such an order lowers it. All this is at 0 K, for perfectly ordered crystals, without zero-point energy, spin–orbit coupling or a Hubbard U. VASP gives the energies, forces and stresses, and our own optimiser moves the atoms and the cell, with the stress corrected for the finite cutoff."}, "values": {"volume_Å3_per_atom": 10.58, "density_g_per_cm3": 8.94, "formation_energy_eV_per_atom": -0.206, "band_gap_eV": 0.0, "magnetic_order": "none"}, "structure": {"cell": {"a": 4.937, "c": 12.031}, "sites": [["V", "2b", 0, 0, 0.25], ["V", "4f", "1/3", "2/3", 0.0892], ["Co", "6h", 0.5045, 0.009, 0.25], ["Co", "12k", 0.1661, 0.3322, 0.5826]], "relaxed_in": "optB86b-vdW", "starting_structure": "a calculated one from the Materials Project", "before_relaxation": {"space_group": "P6_3/mmc", "cell": {"a": 4.924, "c": 12.012}, "sites": [["V", "2b", 0, 0, 0.25], ["V", "4f", "1/3", "2/3", 0.089], ["Co", "6h", 0.5047, 0.0094, 0.25], ["Co", "12k", 0.1662, 0.3324, 0.5825]]}}, "notes_on_the_results": {"notes": ["Relaxed VCo₃: space group P6_3/mmc, 24 atoms in the primitive cell, 10.58 Å³ per atom, 8.94 g/cm³", "Neighbours: V1 has 12 Co (6 at 2.46 and 6 at 2.47 Å) [anticuboctahedron]. V2 has 12 Co (3 at 2.43, 6 at 2.47 and 3 at 2.51 Å) [cuboctahedron]. Co1 has 8 Co (2 at 2.40, 4 at 2.46 and 2 at 2.54 Å) and 4 V (2 at 2.43 and 2 at 2.47 Å) [anticuboctahedron]. Co2 has 8 Co (2 at 2.44, 4 at 2.46 and 2 at 2.48 Å) and 4 V (1 at 2.46, 2 at 2.47 and 1 at 2.51 Å) [cuboctahedron]. The shortest V–V distance is 3.44 Å.", "Formation energy: −0.206 eV per atom, from bcc V (space group Im-3m) and ferromagnetic hcp Co (space group P6_3/mmc).", "Magnetism: no moments. No lower state came from starting with parallel or opposed spins.", "Band gap (optB86b-vdW): none, so it is a metal. The density of states at the Fermi level, averaged over about 0.1 eV, is 0.70 per eV per atom."]}, "run_times": {"this_calculation": ["VASP, optB86b-vdW single point, 13 runs: from 5.0 min (24 atoms, 147 k-points, light settings) to 96 min (48 atoms, 72 k-points, spin-polarised, light settings) on 32 vCPUs, summing to 3.7 h.", "The learned potential PET-OMat, finite-difference Hessian to precondition DFT's relaxation (24 atoms): 9 s on 4 vCPUs (Intel Xeon).", "VASP, optB86b-vdW relaxation (24 atoms, 108 k-points, 3 steps): 15 min on 32 vCPUs (Intel Xeon).", "VASP, optB86b-vdW single point with band energies (24 atoms, 256 k-points, bands at 72 k-points): 50 min on 32 vCPUs (AMD EPYC).", "Together these used 153 vCPU-hours."]}}